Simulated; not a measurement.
{"formula": "ZnAs4", "space_group": "P2_1/c", "property": "plasma frequency and Fermi velocity", "method": {"name": "r²SCAN", "program": "The DFT code and BoltzTraP2 26.3.1", "known_error": "In our tests on 28 metals, its plasma frequencies missed the measured ones by 13% in the median and were mostly too high, most of all in the magnets Fe and FeSn, at 1.7 and 2.6 times the measured."}, "notes": ["BoltzTraP2 interpolated the bands from 700 irreducible k-points. The sums over the Fermi surface are at 300 K, without spin–orbit coupling. The plasma frequency is Drude's, unscreened. All electrons are taken to have one mean free path λ, which isn't calculated. Correlations that make electrons heavier are left out."], "caution": "Some of these results are doubtful; see the notes after them.", "values": {"plasma_frequency_eV": 0.69, "rms_fermi_velocity_1e5_m_per_s": 3.83, "resistivity_times_mean_free_path_1e-16_ohm_m2": 411, "lowest_plasma_frequency_eV": 0.6, "highest_plasma_frequency_eV": 0.78, "resistivity_times_mean_free_path_along_best_axis_1e-16_ohm_m2": 324, "resistivity_times_mean_free_path_along_worst_axis_1e-16_ohm_m2": 505}, "structure": {"cell": {"a": 5.299, "b": 5.388, "c": 7.799, "beta": 99.02}, "sites": [["Zn", "2a", 0, 0, 0], ["As", "4e", 0.2187, 0.2049, 0.7496], ["As", "4e", 0.386, 0.6332, 0.0915]], "relaxed_in": "r²SCAN", "starting_structure": "a calculated one from the Open Quantum Materials Database"}, "ground_state": {"method": "r²SCAN", "program": "dft", "energy_above_hull_meV_per_atom": 76, "magnetic_order": "none"}, "notes_on_the_results": {"notes": ["The plasma frequency is 0.78 eV along b, 0.67 at 5° from c and 0.60 at 5° from the normal to the bc plane, with a root mean square of 0.69. On their own k-mesh, these sums have 0.027 states per eV and atom at the Fermi level.", "The resistivity times λ is 324 × 10⁻¹⁶ Ω m² along b, 450 at 6° from the normal to the ab plane and 505 at 6° from a, with a harmonic mean of 411.", "In this method it has few carriers, whose number rests on a slight overlap of the bands, so these figures are only rough.", "The remaining notes are on the crystal's structure and ground state.", "Another structure of this formula, one built by analogy with a form of MgAs₄, in space group P4_12_12, lies 8 meV per atom below the crystal."]}, "run_times": {"this_property": ["r²SCAN single point with band energies, 5 runs (10 atoms, 192 k-points): from 13 s (bands at 108 k-points) to 20 s (bands at 700 k-points) on 16 vCPUs (AMD EPYC), summing to 82 s.", "BoltzTraP2, band interpolation and Boltzmann transport, 3 runs (10 atoms, 4 bands): from 3 s (108 irreducible k-points) to 5 s (700 irreducible k-points) on 4 vCPUs (AMD EPYC), summing to 11 s.", "Together these used 23 vCPU-minutes."]}}